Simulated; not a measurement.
{"formula": "Nb2CrPt9", "space_group": "P4/mmm", "property": "relaxed structure and formation energy", "method": {"name": "r²SCAN", "program": "our DFT code", "known_error": "On magnetic metals in our tests, it missed measured formation enthalpies by 0.08 eV per atom and volumes by 2% on average. Its competing phases and elements may have used any of our builds. Put on one zero, their energies agreed within 0.13 meV per atom in nine of ten, but about one magnetic run in fifty ended in another state."}, "notes": ["A learned potential took the relaxation's first steps, and DFT finished it. No distortion of lower symmetry was looked for, except any that an order of spins or orbitals brings, so the crystal may be unstable against one.", "The values with spin–orbit coupling rest on a further run, with no atom moved and the spins started along c. All the others leave it out. In our tests on six compounds, our DFT code and VASP differed by 0.01 eV per atom on average in the coupling's effect on the formation energy.", "The hull is built from a list of measured and predicted phases of these elements, in the same method. Most of those were relaxed by a learned potential and then loosely by DFT, which in a few left the potential's cell as it was.", "In our tests the cohesive energies of 22 transition metals missed by 0.4 eV per atom on average, and a compound carries its elements' errors in proportion.", "The states at the Fermi level are averaged over about 0.1 eV.", "A label such as Pt1 counts that element's sites, in the structure's order.", "The formation energy is relative to bcc Nb, antiferromagnetic bcc Cr and fcc Pt.", "Our list of phases has no other structure of this formula, so none was compared.", "r²SCAN puts the magnetic metals Cr, Fe and Co too low in energy beside many of their compounds, so one that has been made can seem unstable, most of all where that element is among its competing phases. In our tests, the formation energies of CoSb, Co₂P, Zr₂Co, HfCo₂, FeGe, FeSi and Cr₃Si lay about 0.1 to 0.2 eV per atom above measured ones, but those of Pt's alloys with Cr or Fe (CrPt₃, FePt, FePt₃ and Fe₃Pt) lay about as far below.", "r²SCAN can give a metal moments that are too large, or that the real one lacks, and can choose the wrong order."], "caution": "Some of these results are doubtful; see the notes after them.", "structure": {"cell": {"a": 3.96, "c": 11.845}, "sites": [["Nb", "2g", 0, 0, 0.3256], ["Cr", "1a", 0, 0, 0], ["Pt", "1c", 0.5, 0.5, 0], ["Pt", "2e", 0, 0.5, 0.5], ["Pt", "2h", 0.5, 0.5, 0.3355], ["Pt", "4i", 0, 0.5, 0.1698]], "relaxed_in": "r²SCAN", "before_relaxation": {"source": "a calculated one from the Alexandria database", "space_group": "P4/mmm", "cell": {"a": 3.99, "c": 11.915}, "sites": [["Nb", "2g", 0, 0, 0.326], ["Cr", "1a", 0, 0, 0], ["Pt", "1c", 0.5, 0.5, 0], ["Pt", "2e", 0, 0.5, 0.5], ["Pt", "2h", 0.5, 0.5, 0.3349], ["Pt", "4i", 0, 0.5, 0.1688]]}}, "values": {"formation_energy_eV_per_atom": -0.581, "energy_above_hull_meV_per_atom": 19, "cohesive_energy_eV_per_atom": 6.2, "band_gap_eV": 0.0, "states_at_fermi_level_per_eV_per_atom": 0.28, "unenhanced_sommerfeld_coefficient_mJ_per_K2_per_mol_of_atoms": 0.66, "density_g_per_cm3": 17.82, "volume_Å3_per_atom": 15.48, "magnetic_order": "ferromagnetic", "kind_of_order_is_decided_in_this_method": false, "net_moment_μB_per_formula_unit": 4.26, "formation_energy_with_spin_orbit_eV_per_atom": -0.56, "band_gap_with_spin_orbit_eV": 0.0, "states_at_fermi_level_with_spin_orbit_per_eV_per_atom": 0.29, "dimensions_of_bonding": 3, "is_polar": false, "nearest_neighbours_Å": {"Nb–Pt": 2.71, "Pt–Pt": 2.78, "Cr–Pt": 2.8}, "neighbours": {"Nb": "12 Pt (4 at 2.71, 4 at 2.80 and 4 at 2.86 Å) [cuboctahedron]", "Cr": "12 Pt (4 at 2.80 and 8 at 2.82 Å) [cuboctahedron]", "Pt1": "4 Cr at 2.80 Å and 8 Pt at 2.82 Å [cuboctahedron]", "Pt2": "8 Pt (4 at 2.78 and 4 at 2.80 Å) and 4 Nb at 2.86 Å [cuboctahedron]", "Pt3": "8 Pt (4 at 2.78 and 4 at 2.79 Å) and 4 Nb at 2.80 Å [cuboctahedron]", "Pt4": "2 Nb at 2.71 Å, 8 Pt (2 at 2.79, 4 at 2.80 and 2 at 2.82 Å) and 2 Cr at 2.82 Å [cuboctahedron]"}, "shortest_distances_of_other_pairs_Å": {"Nb–Cr": 3.86, "Nb–Nb": 3.96, "Cr–Cr": 3.96}, "lowest_mixture_of_other_formulas": [{"formula": "NbPt3", "space_group": "Pmmn", "share_of_atoms": 0.6, "formation_energy_eV_per_atom": -0.724, "structure_is_from": "the Materials Project"}, {"formula": "CrPt2", "space_group": "I4/mmm", "share_of_atoms": 0.25, "formation_energy_eV_per_atom": -0.413, "structure_is_from": "our own calculations"}, {"formula": "NbPt8", "space_group": "I4/mmm", "share_of_atoms": 0.15, "formation_energy_eV_per_atom": -0.415, "structure_is_by_analogy": true}], "energy_above_that_mixture_meV_per_atom": 19}, "notes_on_the_results": {"notes": ["The magnetic order is undecided, since the lowest states are too close to rank with confidence."]}, "run_times": {"relaxation_and_ground_state": ["The learned potential PET-OMat, first guess at the structure, which DFT may not use (12 atoms): 9 s on 4 vCPUs (AMD EPYC).", "Our DFT code, r²SCAN single point, 5 runs (12 atoms, spin-polarised): from 12 s (50 k-points) to 26 s (256 k-points, light settings) on 4 vCPUs (Intel Xeon), summing to 1.7 min.", "Our DFT code, r²SCAN single point, 9 runs (spin-polarised): from 9 s (24 atoms, 100 k-points, light settings) to 34 s (24 atoms, 324 k-points) on 16 vCPUs (AMD EPYC), summing to 2.6 min.", "Our DFT code, r²SCAN relaxation (12 atoms, 196 k-points, spin-polarised, 5 steps): 16 s on 16 vCPUs (AMD EPYC).", "Our DFT code, r²SCAN single point with band energies (12 atoms, 648 k-points, bands at 126 k-points, spin-polarised): 26 s on 16 vCPUs (AMD EPYC).", "Our DFT code, r²SCAN single point with density of states (12 atoms, 150 k-points, 1,200-point k-mesh for the density of states, spin-polarised): 20 s on 16 vCPUs (AMD EPYC).", "Our DFT code, r²SCAN+SOC single point with density of states (12 atoms, 150 k-points, 1,200-point k-mesh for the density of states): 62 s on 16 vCPUs (Intel Xeon).", "Together these used 82 vCPU-minutes."]}}